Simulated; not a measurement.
{"formula": "Ta3Cr8Si8", "space_group": "Pnma", "property": "relaxed structure and formation energy", "method": {"name": "r²SCAN", "program": "dft", "known_error": "On magnetic metals in our tests, it missed measured formation enthalpies by 0.08 eV per atom and volumes by 2% on average. Its competing phases and elements may have used any of our builds. Put on one zero, their energies agreed within 0.13 meV per atom in nine of ten, but about one magnetic run in fifty ended in another state."}, "notes": ["A learned potential took the relaxation's first steps, and DFT finished it. No distortion of lower symmetry was looked for, except any that an order of spins or orbitals brings, so the crystal may be unstable against one.", "The values with spin–orbit coupling rest on a further run, with no atom moved and the spins started along c. All the others leave it out.", "The hull is built from a list of measured and predicted phases of these elements, in the same method. Most of those were relaxed by a learned potential and then loosely by DFT, which in a few left the potential's cell as it was.", "In our tests the cohesive energies of 22 transition metals missed by 0.4 eV per atom on average, and a compound carries its elements' errors in proportion.", "The states at the Fermi level are averaged over about 0.1 eV.", "A label such as Ta1 counts that element's sites, in the structure's order.", "The formation energy is relative to bcc Ta, antiferromagnetic bcc Cr and diamond Si.", "Our list of phases has no other structure of this formula, so none was compared.", "r²SCAN puts the magnetic metals Cr, Fe and Co too low in energy beside many of their compounds, so one that has been made can seem unstable, most of all where that element is among its competing phases. In our tests, the formation energies of CoSb, Co₂P, Zr₂Co, HfCo₂, FeGe, FeSi and Cr₃Si lay about 0.1 to 0.2 eV per atom above measured ones, but those of Pt's alloys with Cr or Fe (CrPt₃, FePt, FePt₃ and Fe₃Pt) lay about as far below.", "r²SCAN can give a metal moments that are too large, or that the real one lacks, and can choose the wrong order."], "caution": "Some of these results are doubtful; see the notes after them.", "structure": {"cell": {"a": 13.143, "b": 4.837, "c": 15.761}, "sites": [["Ta", "4c", 0.0663, 0.25, 0.1957], ["Ta", "4c", 0.2486, 0.25, 0.4717], ["Ta", "4c", 0.3653, 0.25, 0.042], ["Cr", "4c", 0.1214, 0.25, 0.9941], ["Cr", "4c", 0.1365, 0.25, 0.6563], ["Cr", "4c", 0.3141, 0.25, 0.7474], ["Cr", "4c", 0.4553, 0.25, 0.5943], ["Cr", "8d", 0.0592, 0.0041, 0.377], ["Cr", "8d", 0.1351, 0.0068, 0.8265], ["Si", "4c", 0.0503, 0.25, 0.517], ["Si", "4c", 0.2084, 0.25, 0.307], ["Si", "4c", 0.2743, 0.25, 0.8959], ["Si", "4c", 0.4116, 0.25, 0.1992], ["Si", "4c", 0.4499, 0.25, 0.4402], ["Si", "4c", 0.4986, 0.25, 0.7473], ["Si", "8d", 0.2132, 0.4997, 0.1164]], "relaxed_in": "r²SCAN", "before_relaxation": {"source": "a calculated one from the Materials Project", "space_group": "Pnma", "cell": {"a": 13.088, "b": 4.812, "c": 15.67}, "sites": [["Ta", "4c", 0.0642, 0.25, 0.195], ["Ta", "4c", 0.2514, 0.25, 0.4717], ["Ta", "4c", 0.3651, 0.25, 0.0421], ["Cr", "4c", 0.1243, 0.25, 0.9931], ["Cr", "4c", 0.1371, 0.25, 0.6549], ["Cr", "4c", 0.3125, 0.25, 0.7493], ["Cr", "4c", 0.4569, 0.25, 0.5944], ["Cr", "8d", 0.0602, 0.0104, 0.3776], ["Cr", "8d", 0.1336, 0.007, 0.8278], ["Si", "4c", 0.0502, 0.25, 0.5183], ["Si", "4c", 0.2097, 0.25, 0.305], ["Si", "4c", 0.2744, 0.25, 0.8959], ["Si", "4c", 0.4101, 0.25, 0.1991], ["Si", "4c", 0.4528, 0.25, 0.4439], ["Si", "4c", 0.4967, 0.25, 0.7483], ["Si", "8d", 0.2113, 0.5007, 0.1182]]}}, "values": {"formation_energy_eV_per_atom": -0.354, "energy_above_hull_meV_per_atom": 0, "cohesive_energy_eV_per_atom": 5.04, "band_gap_eV": 0.0, "states_at_fermi_level_per_eV_per_atom": 0.54, "unenhanced_sommerfeld_coefficient_mJ_per_K2_per_mol_of_atoms": 1.28, "density_g_per_cm3": 7.85, "volume_Å3_per_atom": 13.18, "magnetic_order": "antiferromagnetic", "kind_of_order_is_decided_in_this_method": true, "net_moment_μB_per_formula_unit": 0.0, "formation_energy_with_spin_orbit_eV_per_atom": -0.353, "band_gap_with_spin_orbit_eV": 0.0, "states_at_fermi_level_with_spin_orbit_per_eV_per_atom": 0.54, "dimensions_of_bonding": 3, "is_polar": false, "nearest_neighbours_Å": {"Cr–Cr": 2.35, "Cr–Si": 2.37, "Ta–Si": 2.55}, "neighbours": {"Ta1": "7 Si at 2.56 to 2.69 Å and 9 Cr at 2.91 to 3.26 Å", "Ta2": "7 Si at 2.63 to 2.71 Å, 8 Cr at 2.98 to 3.33 Å and 2 Ta at 3.05 Å", "Ta3": "7 Si at 2.55 to 2.69 Å, 7 Cr at 3.02 to 3.29 Å and 2 Ta at 3.05 Å", "Cr1": "6 Si at 2.48 to 2.73 Å, 5 Cr (1 at 2.59, 2 at 2.90 and 2 at 3.06 Å) and 4 Ta (2 at 2.98, 1 at 3.26 and 1 at 3.29 Å)", "Cr2": "6 Si at 2.37 to 2.59 Å, 5 Cr (1 at 2.74, 2 at 2.90 and 2 at 2.93 Å) and 3 Ta (2 at 3.02 and 1 at 3.26 Å)", "Cr3": "6 Si at 2.40 to 2.61 Å, 6 Cr (1 at 2.74, 4 at 2.91 and 1 at 3.04 Å) and 2 Ta at 3.00 Å", "Cr4": "6 Si at 2.43 to 2.77 Å, 6 Cr (1 at 2.59 and 5 at 2.92 to 3.06 Å) and 3 Ta (2 at 2.91 and 1 at 3.33 Å)", "Cr5": "4 Cr (2 at 2.38 to 2.46 and 2 at 2.90 to 2.91 Å), 6 Si at 2.50 to 2.57 Å and 4 Ta at 3.04 to 3.14 Å", "Cr6": "6 Cr (2 at 2.35 to 2.48 and 4 at 2.90 to 2.93 Å), 5 Si at 2.42 to 2.45 Å and 2 Ta at 2.95 and 3.02 Å", "Si1": "5 Cr (1 at 2.47, 2 at 2.51 and 2 at 2.52 Å), 4 Ta (1 at 2.60, 2 at 2.69 and 1 at 2.70 Å) and 2 Si at 2.81 Å", "Si2 and Si4": "6 Cr at 2.42 to 2.61 Å, 2 Ta at 2.55 to 2.65 Å and 2 Si at 2.80 to 2.82 Å", "Si3": "6 Cr at 2.40 to 2.54 Å, 3 Ta (1 at 2.59 and 2 at 2.71 Å) and 2 Si at 2.80 Å", "Si5": "8 Cr at 2.43 to 2.77 Å and 2 Ta at 2.63 and 2.69 Å", "Si6": "7 Cr at 2.37 to 2.50 Å, 2 Ta at 2.69 Å and 2 Si at 2.82 Å", "Si7": "4 Cr at 2.40 to 2.58 Å, 2 Si at 2.42 Å and 3 Ta (1 at 2.60, 1 at 2.61 and 1 at 2.63 Å)"}, "lowest_mixture_of_other_formulas": [{"formula": "Ta2Cr4Si5", "space_group": "Ibam", "share_of_atoms": 0.643, "formation_energy_eV_per_atom": -0.379}, {"formula": "Cr5Si3", "space_group": "P6_3/mcm", "share_of_atoms": 0.234, "formation_energy_eV_per_atom": -0.216, "structure_is_by_analogy": true}, {"formula": "TaCrSi", "space_group": "Pnma", "share_of_atoms": 0.123, "formation_energy_eV_per_atom": -0.453, "structure_is_from": "our own calculations"}], "energy_above_that_mixture_meV_per_atom": -4}, "notes_on_the_results": {"notes": ["The Cr₅Si₃ in the mixture lies 29 meV per atom below a measured form, which is in space group I4/mcm (COD 1527284).", "The relaxed crystal is itself among the listed phases, one from the Materials Project, and the Materials Project or the COD lists a sample in its space group.", "In its magnetic order, a distortion shifts atoms by up to 0.02 Å, which is averaged out in the structure that is given."]}, "run_times": {"relaxation_and_ground_state": ["The learned potential PET-OMat, first guess at the structure, which DFT may not use (76 atoms): 18 s on 4 vCPUs (AMD EPYC).", "r²SCAN single point, 100 runs: from 29 s (76 atoms, 40 k-points, light settings) to 24 min (76 atoms, 40 k-points, spin-polarised, light settings) on 16 vCPUs, summing to 8.4 h.", "r²SCAN relaxation, 7 runs (spin-polarised): from 3.9 min (76 atoms, 40 k-points, 7 steps) to 26 min (76 atoms, 48 k-points, 11 steps) on 16 vCPUs (AMD EPYC), summing to 69 min.", "r²SCAN single point, with its SCF unconverged, 4 runs (76 atoms, 40 k-points, spin-polarised, light settings): 41 to 53 min each on 16 vCPUs, summing to 3.1 h.", "r²SCAN single point, 4 runs (76 atoms, 40 k-points, spin-polarised, light settings): 24 to 55 min each on 32 vCPUs (Intel Xeon), summing to 2.5 h.", "r²SCAN single point (76 atoms, 40 k-points, spin-polarised, light settings): 19 min on 16 vCPUs (AMD EPYC).", "r²SCAN single point with band energies (76 atoms, 108 k-points, bands at 98 k-points, spin-polarised): 10 min on 16 vCPUs (AMD EPYC).", "r²SCAN single point with density of states (76 atoms, 24 k-points, 192-point k-mesh for the density of states, spin-polarised): 4.6 min on 16 vCPUs (AMD EPYC).", "r²SCAN+SOC single point with density of states (76 atoms, 24 k-points, 192-point k-mesh for the density of states): 17 min on 16 vCPUs (AMD EPYC).", "Together these used 297 vCPU-hours."]}}